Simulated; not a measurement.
{"formula": "BN", "space_group": "P6_3/mmc", "property": "orbital make-up of the electronic states", "method": {"name": "r²SCAN+rVV10, with Löwdin's projections of the states", "program": "our DFT code", "known_error": "In our tests on 61 crystals, our DFT code and VASP agreed within 0.05 eV on a centre and 1 point on a share nine times in ten, but another choice of orbitals often changes a share by 10 to 60% of itself, and typically moves a centre by 0.1 eV, or by 0.3 for an early metal's d and 0.7 for a metal's p."}, "notes": ["Our DFT code projects the states on free atoms' orbitals, made orthogonal by Löwdin's method, and our own script averages over energy, so counts and shares are approximate.", "A shell's centre is the mean energy of the middle 80% of its filled states, over all its element's atoms, and its marks are the means around their 10% and 90% points. Its count includes its share of the bonds, so a formally empty shell has one too.", "What a shell has below the lowest energy that is counted, as in the 2s bands of N, O and F, is left out, so its count can be short.", "Energies are from the valence-band top, and states are counted down to −12 eV. A shell may have gaps between its marks, so its centre is a mean and needn't be a level. Weight in a distant band can pull a mark far out, and the centre too.", "The shares of the highest filled and the lowest empty state are means over any states that are degenerate with them. Those within 0.3 eV can differ, since a flatter band nearby can outweigh that state.", "The rest of the states lies in shells that aren't named, such as most elements' outer s, or in no orbital, as between the atoms.", "The remaining notes are on the crystal's structure and ground state.", "The gap in r²SCAN+rVV10 is typically 20 to 30% too narrow, by our tests."], "structure": {"cell": {"a": 2.499, "c": 7.005}, "sites": [["B", "2c", "1/3", "2/3", 0.25], ["N", "2b", 0, 0, 0.25]], "relaxed_in": "r²SCAN+rVV10", "starting_structure": "a calculated one from the Materials Project"}, "values": {"filled_shells": {"B 2p": {"electrons_per_atom": 1.3, "centre_eV": -4.64, "lower_mark_eV": -8.1, "upper_mark_eV": -2.1}, "N 2p": {"electrons_per_atom": 4.2, "centre_eV": -4.61, "lower_mark_eV": -8.6, "upper_mark_eV": -1.4}}, "shares_within_0.3_eV_of_the_valence_band_top_percent": {"N 2p": 97, "B 2p": 2, "the rest": 1}, "shares_within_0.3_eV_of_the_conduction_band_bottom_percent": {"B 2p": 83, "N 2p": 11, "the rest": 6}, "shares_of_the_highest_filled_state_percent": {"N 2p": 99, "the rest": 1}, "shares_of_the_lowest_empty_state_percent": {"B 2p": 83, "N 2p": 11, "the rest": 6}}, "ground_state": {"method": "r²SCAN+rVV10", "program": "our DFT code", "energy_above_hull_meV_per_atom": 14, "magnetic_order": "none"}, "notes_on_the_results": {"notes": ["The remaining notes are on the crystal's structure and ground state.", "The crystal lies 14 meV per atom above another structure of this formula, a measured one (COD 9008997) in space group P6_3/mmc too but with its atoms arranged differently."]}, "run_times": {"this_property": ["Our DFT code, r²SCAN+rVV10 single point with density of states (4 atoms, 576 k-points, 5,000-point k-mesh for the density of states): 6 s on 4 vCPUs (AMD EPYC)."]}}